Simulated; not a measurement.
{"reaction": "[TaO(OH)₃(H₂O)₂] + C₇H₅NO₄ ⇌ [Ta(C₇H₃NO₄)(OH)₃(H₂O)] + 2 H₂O", "what": "Exchange of hydroxide, oxide or water for C₇H₅NO₄, to give Ta(V) with 1 × dipicolinate, at a net charge of 0", "ligand": {"name": "dipicolinate", "as_a_neutral_molecule": "C₇H₅NO₄", "SMILES_without_its_movable_protons,_and_with_its_donors_numbered": "[n:1]1c(C([O-:4])=[O:5])cccc1C([O-:2])=[O:3]"}, "about": "An equilibrium in water at 25 °C and infinite dilution, of the sort that decides what wet etches, cleans and polishes dissolve and keep in solution. A complex here has one central atom, and is given in its lowest form found, with whatever number of bound waters that has. Ions and ligands are crossed to fill series, so many of these species would really precipitate, polymerise or react further, or form too slowly to be seen, and none of that is considered.", "series": ["Exchange of hydroxide, oxide or water for C₇H₅NO₄, to give M(V) with 1 × dipicolinate, at a net charge of 0", "Exchange of hydroxide, oxide or water for L, with a charge of 0, to give Ta(V) with 1 × L, at a net charge of 0", "Exchange of hydroxide, oxide or water for C₇H₅NO₄, to give Ta(V) with n × dipicolinate, at a net charge of 0", "Exchange of hydroxide, oxide or water for C₇H₅NO₄, to give Ta(V) with 1 × dipicolinate, at a net charge of q"], "method": {"solvent": "There are two models of the water, both inside a continuum. The fuller one gives each solute 12 explicit outer waters, beyond any that are bound to its centre. The other has no outer waters. The continuum has no hydrogen bonds, and hydrates small or highly charged ions too weakly, so without outer waters a reaction that neutralises charge is often too favourable by many powers of ten.", "structures": "The learned potential OrbMol-v2, with a cheap continuum and corrections from DFT, searched the number of bound waters, the donors, the protons' places, the shape and the conformation. The lowest forms were then relaxed in B3LYP-D4 by PySCF, in C-PCM water with SMD's radii, with def2-SVP on H to F, def2-TZVP on heavier atoms (less the main groups' f functions), and diffuse functions on N, chalcogens and halogens. They were ranked by their free energy in ωB97M-V, the main method, less 8 kJ/mol for each bound water, which is our estimate of its gain from outer waters. The lowest was given outer waters, as were any close second and any likely form with one or two more bound waters, which may last only among outer ones. The lowest of those was then taken, by that method and the potential's vibrations, or by DFT's own where those were in doubt. It's used in every method. The model with no outer waters uses the form from which that cluster was begun, which needn't be its own lowest. Except under its clusters, a species is described below as it is with no outer waters.", "outer_waters": "The learned potential searched about 250 arrangements of the outer waters on that form, and B3LYP-D4 relaxed the whole of the likeliest cluster in which the solute keeps its protons and ligands. Its vibrations are from one-sided differences of DFT's forces, less the potential's estimate of their anharmonic error. A solute X has the chemical potential of X(H₂O)₁₂, less that of (H₂O)₁₂ at a twelfth of the liquid's concentration. One minimum so stands for the liquid's many arrangements. Bound waters may come off as it relaxes, which leaves more than 12 outer ones, and those further ones are subtracted at water's own chemical potential. The solute's conformation isn't searched again among the waters, so it may keep an inner hydrogen bond that they would really open. A free ligand, or an ion with only water's ligands, usually has the mean of two or three independent searches. Any CCSD(T) value with outer waters is ωB97M-V's, plus what CCSD(T) changes in the reaction without them, in which each proton is for this counted as H₃O⁺ less H₂O. There is none if a species has another form among the waters.", "free_energies": "All methods share the terms for nuclear motion: a rigid rotor with B3LYP-D4's unscaled harmonic vibrations, from differences of its forces, with Grimme's free-rotor entropy for modes under about 100 cm⁻¹. Small imaginary wavenumbers, which waters' nearly free turns often give, count as real. The terms include the spin's multiplicity and the symmetry number, which for a complex and its clusters is that of its donors on the nearest ideal polyhedron, halved if it's chiral and its ligand isn't. A linear complex has the whole molecule's, if that is larger. Other forms, conformers and orbital degeneracy aren't counted. Solutes are at 1 mol/L, and water is the pure liquid.", "stand_ins": "So it searched again, with a closed-shell element standing in for the centre, for the outer waters of [TaO(OH)₃(H₂O)₂], and for the outer waters of [Ta(C₇H₃NO₄)(OH)₃(H₂O)]. DFT relaxed both results with the real element, and the second was taken if it was clearly lower or a new form.", "energies": "Final energies are single points by PySCF, in the def2-TZVPD basis with density fitting, in SMD's continuum of water at 25 °C, with SMD18's radii for Br and I and at least 2 Å for each metal. Elements past Kr have def2's scalar-relativistic core potentials, and there is no other relativity, no spin–orbit coupling and no counterpoise correction. The second continuum is C-PCM, with 1.2 times the van der Waals radii (1.32 Å for H, and at least 2.4 Å for metals) and no surface tensions. The values in a vacuum are on the same structures. There most ions with two or more negative charges don't bind their last electrons, which only the basis holds in.", "water": "With outer waters, a water molecule's chemical potential is the step from (H₂O)₁₂ to (H₂O)₁₃, by the means of about 16 searches of each. Without them, it's that of one molecule in the continuum, at 55.34 mol/L.", "properties": "Charges, spins and Wiberg's bond orders are of ωB97M-V's orbitals in SMD, in intrinsic atomic orbitals that are built on the free atoms' Hartree–Fock orbitals. The frontier levels are that calculation's too, where the lowest empty one is often a diffuse state, and the dipole is about the centre of mass.", "tests": "Of 464 species that were searched again with twice the starts, 13 came out over 14 kJ/mol lower with outer waters, which is 2.5 powers of ten in a constant, and 13 as much higher. The largest fall was 25 kJ/mol. Of 925 searches of outer waters on ions that had several, 1 ended over 25 kJ/mol above their middle one, or the lower of two. Such a stray is left out, but wouldn't be noticed in a complex with a ligand, which nearly always has only one. In 189 reactions with no outer waters, ωB97M-V/def2-QZVPPD was 2.9 kJ/mol from the main method on average (4.2% of their free energies' mean size). In 189 reactions with no outer waters, ωB97M-V by Psi4 was 0.9 kJ/mol from the main method on average (1.3% of their free energies' mean size).", "runs": "The runs below include those on rival forms, whose warnings needn't apply to the forms that are used."}, "results": [{"model": "with 12 outer waters", "equation": "[TaO(OH)₃(H₂O)₂] + C₇H₅NO₄ ⇌ [Ta(C₇H₃NO₄)(OH)₃(H₂O)] + 2 H₂O", "known_error": "We found too few measured constants of this sort to check it. As a rough guide, this is the check of our binding constants. Against 553 binding constants that were measured, or follow from measured constants, ωB97M-V's values with 12 outer waters were 2.5 powers of ten off on average (50% of their mean size), with a mean error of +1.8.", "scatter": "Independent searches of one solute's outer waters scatter by about 6 kJ/mol, which here is a standard deviation of about 1.4 in the value.", "log₁₀ K of exchange": {"ωB97M-V": 13.2, "PBE0-D3(BJ)": 13.3, "r²SCAN-D4": 13.3}, "agreement": "The 3 methods agree in sign, and span 0.1, or 1% of ωB97M-V's value. They share the structures and the model of the water, whose errors aren't in that spread."}, {"model": "with no outer waters", "equation": "[TaO(OH)₃(H₂O)₂] + C₇H₅NO₄ ⇌ [Ta(C₇H₃NO₄)(OH)₃(H₂O)] + 2 H₂O", "known_error": "We found too few measured constants of this sort to check it. As a rough guide, this is the check of our binding constants. Against 553 binding constants that were measured, or follow from measured constants, ωB97M-V's values with no outer waters were 9.3 powers of ten off on average (185% of their mean size), with a mean error of +9.3.", "log₁₀ K of exchange": {"ωB97M-V": 15.1, "PBE0-D3(BJ)": 15.0, "r²SCAN-D4": 15.2, "LC-ωPBE-D3(BJ)": 16.7}, "agreement": "The 4 methods agree in sign, and span 1.7, or 11% of ωB97M-V's value. They share the structures and the model of the water, whose errors aren't in that spread.", "in_another_continuum": {"ωB97M-V in C-PCM": 17.4}}], "free_energy's_parts_kJ_per_mol": {"ωB97M-V energy in a vacuum": -188.5, "ωB97M-V SMD solvation": 103.3, "B3LYP-D4 nuclear motion, with spin and symmetry": -1.0, "total with no outer waters": -86.1, "ωB97M-V change to the model with outer waters": 10.9, "total with 12 outer waters": -75.3}, "species": [{"species": "[TaO(OH)₃(H₂O)₂]", "spin": "singlet", "coordination_number": 6, "shape": "distorted octahedral", "opposite_each_other": ["H₂O and O", "H₂O and OH", "OH and OH"], "bonds_to_the_centre": [{"donor": "O", "B3LYP-D4_lengths_Å": [1.771], "ωB97M-V_bond_orders": [1.7]}, {"donor": "OH", "B3LYP-D4_lengths_Å": [1.96, 1.98, 1.981], "ωB97M-V_bond_orders": [0.83, 0.78, 0.77]}, {"donor": "H₂O", "B3LYP-D4_lengths_Å": [2.268, 2.445], "ωB97M-V_bond_orders": [0.3, 0.19]}], "ωB97M-V_charges_e": {"Ta": 1.89, "OH, on average": -0.46, "H₂O, on average": 0.16, "O": -0.81}, "most_positive_proton": {"on": "O", "ωB97M-V_charge_e": 0.441, "B3LYP-D4_bond_length_Å": 0.971}, "ωB97M-V_levels_eV": {"highest filled": -10.552, "lowest empty": 0.612}, "ωB97M-V_dipole_D": 18.75, "ωB97M-V_SMD_solvation_energy_kJ_per_mol": -246.6, "B3LYP-D4_zero_point_energy_kJ_per_mol": 237.2, "symmetry_number": 1, "searched": {"relaxations by the learned potential": 264, "constitutions ranked by DFT": 14, "forms that DFT began to relax": 7}, "other_forms": [{"form": "[Ta(OH)₅(H₂O)]", "spin": "singlet", "shape": "octahedral", "donors": {"OH": 5, "H₂O": 1}, "free_energy_above_it_with_no_outer_waters_kJ_per_mol": {"ωB97M-V": -6.3, "PBE0-D3(BJ)": -4.6, "r²SCAN-D4": -7.1, "LC-ωPBE-D3(BJ)": -8.1}}, {"form": "[Ta(OH)₅]", "spin": "singlet", "shape": "trigonal bipyramidal", "donors": {"OH": 5}, "free_energy_above_it_with_no_outer_waters_kJ_per_mol": {"ωB97M-V": 4.1, "PBE0-D3(BJ)": -0.4, "r²SCAN-D4": 3.8, "LC-ωPBE-D3(BJ)": -0.5}}], "forms_compared_with_outer_waters": {"about": "Each is from its own search, and as DFT left it. Their free energies are by ωB97M-V and the learned potential's vibrations, and are unsure by about 10 kJ/mol. ", "forms": [{"form": "[TaO(OH)₃(H₂O)₂]", "spin": "singlet", "shape": "octahedral", "donors": {"OH": 3, "H₂O": 2, "O": 1}, "free_energy_kJ_per_mol": 0}, {"form": "[Ta(OH)₅(H₂O)]", "spin": "singlet", "shape": "octahedral", "donors": {"OH": 5, "H₂O": 1}, "free_energy_kJ_per_mol": 1}]}, "its_clusters_with_outer_waters": [{"hydrogen_bonds_given_to_the_outer_waters": 6, "hydrogen_bonds_taken_from_them": 4, "ωB97M-V_charge_on_them_e": 0.1, "B3LYP-D4_bonds_to_the_centre_Å": {"O": [1.796], "OH": [1.96, 1.962, 2.007], "H₂O": [2.196, 2.381]}, "ωB97M-V_chemical_potential_less_that_with_no_outer_waters_kJ_per_mol": -24.8}, {"hydrogen_bonds_given_to_the_outer_waters": 7, "hydrogen_bonds_taken_from_them": 6, "ωB97M-V_charge_on_them_e": 0.1, "B3LYP-D4_bonds_to_the_centre_Å": {"O": [1.787], "OH": [1.928, 1.988, 2.009], "H₂O": [2.242, 2.423]}, "ωB97M-V_chemical_potential_less_that_with_no_outer_waters_kJ_per_mol": -14.5}]}, {"species": "C₇H₅NO₄", "spin": "singlet", "the_ligands'_movable_protons_are_on": {"carboxyl O": 2}, "most_positive_proton": {"on": "O", "ωB97M-V_charge_e": 0.436, "B3LYP-D4_bond_length_Å": 0.976}, "ωB97M-V_most_negative_donor's_charge_e": -0.59, "ωB97M-V_levels_eV": {"highest filled": -10.201, "lowest empty": -0.025}, "ωB97M-V_dipole_D": 5.07, "ωB97M-V_SMD_solvation_energy_kJ_per_mol": -55.7, "B3LYP-D4_zero_point_energy_kJ_per_mol": 309.1, "symmetry_number": 1, "searched": {"relaxations by the learned potential": 440, "constitutions ranked by DFT": 4, "forms that DFT began to relax": 10}, "other_forms": [{"form": "C₇H₅NO₄", "spin": "singlet", "the_ligands'_movable_protons_are_on": {"ring N": 1, "carboxyl O": 1}, "free_energy_above_it_with_no_outer_waters_kJ_per_mol": {"ωB97M-V": 14.4, "PBE0-D3(BJ)": 11.4, "r²SCAN-D4": 8.9, "LC-ωPBE-D3(BJ)": 10.7}}], "forms_compared_with_outer_waters": {"about": "Each is from its own search, and as DFT left it. Their free energies are by ωB97M-V and the learned potential's vibrations, and are unsure by about 10 kJ/mol. ", "forms": [{"form": "C₇H₅NO₄", "spin": "singlet", "the_ligands'_movable_protons_are_on": {"carboxyl O": 2}, "free_energy_kJ_per_mol": 0}, {"form": "C₇H₅NO₄", "spin": "singlet", "the_ligands'_movable_protons_are_on": {"ring N": 1, "carboxyl O": 1}, "free_energy_kJ_per_mol": 3}]}, "its_clusters_with_outer_waters": [{"hydrogen_bonds_given_to_the_outer_waters": 2, "hydrogen_bonds_taken_from_them": 2, "ωB97M-V_charge_on_them_e": 0.13, "ωB97M-V_chemical_potential_less_that_with_no_outer_waters_kJ_per_mol": 10.1}, {"hydrogen_bonds_given_to_the_outer_waters": 2, "hydrogen_bonds_taken_from_them": 4, "ωB97M-V_charge_on_them_e": 0.05, "ωB97M-V_chemical_potential_less_that_with_no_outer_waters_kJ_per_mol": 12.8}, {"hydrogen_bonds_given_to_the_outer_waters": 2, "hydrogen_bonds_taken_from_them": 5, "ωB97M-V_charge_on_them_e": 0.07, "ωB97M-V_chemical_potential_less_that_with_no_outer_waters_kJ_per_mol": 7.5}]}, {"species": "[Ta(C₇H₃NO₄)(OH)₃(H₂O)]", "spin": "singlet", "coordination_number": 7, "shape": "pentagonal bipyramidal", "opposite_each_other": ["H₂O and carboxyl O of C₇H₃NO₄", "OH and OH"], "bonds_to_the_centre": [{"donor": "carboxyl O of C₇H₃NO₄", "B3LYP-D4_lengths_Å": [2.096, 2.173], "ωB97M-V_bond_orders": [0.54, 0.44]}, {"donor": "ring N of C₇H₃NO₄", "B3LYP-D4_lengths_Å": [2.265], "ωB97M-V_bond_orders": [0.42]}, {"donor": "OH", "B3LYP-D4_lengths_Å": [1.935, 1.936, 1.959], "ωB97M-V_bond_orders": [0.91, 0.9, 0.87]}, {"donor": "H₂O", "B3LYP-D4_lengths_Å": [2.229], "ωB97M-V_bond_orders": [0.36]}], "ωB97M-V_charges_e": {"Ta": 1.95, "C₇H₃NO₄": -1.01, "OH, on average": -0.39, "H₂O": 0.22}, "most_positive_proton": {"on": "O", "ωB97M-V_charge_e": 0.448, "B3LYP-D4_bond_length_Å": 0.972}, "ωB97M-V_levels_eV": {"highest filled": -10.377, "lowest empty": -0.38}, "ωB97M-V_dipole_D": 5.33, "ωB97M-V_SMD_solvation_energy_kJ_per_mol": -137.4, "B3LYP-D4_zero_point_energy_kJ_per_mol": 422.1, "symmetry_number": 1, "searched": {"relaxations by the learned potential": 264, "constitutions ranked by DFT": 29, "forms that DFT began to relax": 9}, "other_forms": [{"form": "[Ta(C₇H₃NO₄)(OH)₃]", "spin": "singlet", "shape": "octahedral", "donors": {"ring N of C₇H₃NO₄": 1, "carboxyl O of C₇H₃NO₄": 2, "OH": 3}, "free_energy_above_it_with_no_outer_waters_kJ_per_mol": {"ωB97M-V": 23.1, "PBE0-D3(BJ)": 16.2, "r²SCAN-D4": 23.0, "LC-ωPBE-D3(BJ)": 19.0}}, {"form": "[TaO(C₇H₃NO₄)(OH)(H₂O)]", "spin": "singlet", "shape": "octahedral", "donors": {"ring N of C₇H₃NO₄": 1, "carboxyl O of C₇H₃NO₄": 2, "OH": 1, "H₂O": 1, "O": 1}, "free_energy_above_it_with_no_outer_waters_kJ_per_mol": {"ωB97M-V": 23.6, "PBE0-D3(BJ)": 17.4, "r²SCAN-D4": 27.4, "LC-ωPBE-D3(BJ)": 22.5}}], "B3LYP-D4_harmonic_wavenumbers_cm⁻¹": "57 69 92 110 121 151 172 187 198 208 212 216 246 256 267 275 294 304 340 354 360 374 410 430 452 459 485 492 494 557 600 604 608 659 678 686 694 696 754 783 812 844 877 949 973 1049 1055 1091 1151 1204 1215 1300 1377 1397 1464 1514 1530 1639 1658 1694 1718 3217 3232 3235 3720 3802 3805 3822 3825", "B3LYP-D4_atoms_Å": "Ta 0.000 0.000 0.000; N -1.574 -1.626 0.072; C -2.862 -1.297 0.213; C -3.080 0.190 0.308; O -1.979 0.868 0.236; O -4.200 0.677 0.439; C -3.852 -2.276 0.262; C -3.468 -3.617 0.159; C -2.116 -3.942 0.012; C -1.192 -2.902 -0.028; C 0.296 -3.038 -0.182; O 0.905 -1.882 -0.183; O 0.859 -4.118 -0.291; H -4.897 -1.985 0.377; H -4.221 -4.406 0.195; H -1.778 -4.975 -0.072; O -0.451 0.058 -1.882; O -0.081 -0.127 1.929; O 1.891 0.484 -0.163; O 0.115 2.223 0.115; H -1.314 0.036 -2.320; H -0.840 -0.201 2.524; H 2.525 -0.242 -0.262; H 0.848 2.649 -0.363; H -0.704 2.704 -0.095", "its_clusters_with_outer_waters": [{"hydrogen_bonds_given_to_the_outer_waters": 5, "hydrogen_bonds_taken_from_them": 5, "ωB97M-V_charge_on_them_e": 0.12, "B3LYP-D4_bonds_to_the_centre_Å": {"carboxyl O of C₇H₃NO₄": [2.101, 2.207], "ring N of C₇H₃NO₄": [2.295], "OH": [1.928, 1.942, 1.96], "H₂O": [2.193]}, "ωB97M-V_chemical_potential_less_that_with_no_outer_waters_kJ_per_mol": -16.7}], "the_first_cluster's_B3LYP-D4_atoms_Å": "Ta 0.000 0.000 0.000; N -1.615 -1.609 -0.264; C -2.890 -1.340 0.032; C -3.082 0.070 0.504; O -2.000 0.747 0.559; O -4.208 0.509 0.791; C -3.889 -2.298 -0.118; C -3.530 -3.563 -0.594; C -2.195 -3.827 -0.911; C -1.262 -2.808 -0.730; C 0.206 -2.887 -1.031; O 0.825 -1.772 -0.769; O 0.743 -3.893 -1.475; H -4.921 -2.049 0.131; H -4.289 -4.337 -0.722; H -1.874 -4.797 -1.292; O -0.592 0.608 -1.747; O 0.011 -0.566 1.843; O 1.904 0.432 -0.167; O 0.100 2.079 0.691; H -1.399 1.122 -1.995; H -0.751 -0.621 2.487; H 2.460 -0.022 -0.850; H 0.980 2.506 0.804; H -0.570 2.749 0.361; O -2.660 2.288 -2.311; H -3.618 2.115 -2.093; H -2.653 2.667 -3.203; O -5.220 1.854 -1.554; H -5.044 1.276 -0.787; H -5.487 2.709 -1.140; O 1.726 1.068 3.417; H 1.185 0.460 2.867; H 2.238 1.587 2.766; O -1.753 3.734 -0.191; H -2.076 3.311 -1.029; H -1.501 4.641 -0.423; O 3.308 -0.626 -2.258; H 3.974 0.007 -2.568; H 2.548 -0.527 -2.884; O -2.601 2.020 3.888; H -1.698 2.412 3.975; H -3.007 2.466 3.114; O -3.851 3.153 1.581; H -3.088 3.424 1.023; H -4.028 2.226 1.295; O -5.815 4.158 -0.110; H -5.135 3.916 0.565; H -5.494 4.983 -0.504; O 2.725 2.557 1.184; H 3.365 3.174 0.801; H 2.693 1.765 0.587; O -0.049 3.012 4.203; H 0.593 2.309 3.926; H 0.109 3.746 3.591; O 1.022 -0.367 -3.765; H 1.060 0.279 -4.486; H 0.409 0.024 -3.097; O -2.003 -0.611 3.585; H -2.291 0.339 3.661; H -2.775 -1.088 3.247"}], "run_times": ["a search by a learned potential (OrbMol-v2, with a cheap continuum), with single points by B3LYP-D4 in C-PCM water in PySCF, 2 runs (3 to 14 atoms): 18 to 81 s each on 8 vCPUs (AMD EPYC, Intel Xeon).", "relaxation of the likeliest forms by B3LYP-D4 in C-PCM water, in PySCF, 3 runs (14 to 17 atoms): 269 to 387 s each on 8 vCPUs (AMD EPYC, Intel Xeon).", "a search by a learned potential (OrbMol-v2, with a cheap continuum), with single points and forces by B3LYP-D4 in C-PCM water in PySCF (20 atoms): 181 s on 8 vCPUs (AMD EPYC).", "relaxation of the likeliest forms by B3LYP-D4 in C-PCM water, in PySCF, 2 runs (3 to 11 atoms): 17 to 43 s each on 4 vCPUs (AMD EPYC, Intel Xeon).", "vibrations by B3LYP-D4 in C-PCM water, in PySCF, 2 runs (3 to 11 atoms): 5 to 230 s each on 4 vCPUs (AMD EPYC, Intel Xeon).", "def2-TZVPD single points in PySCF, in four functionals in SMD water, and in ωB97M-V also in C-PCM and a vacuum, 10 runs (3 to 17 atoms): 11 to 463 s each on 4 vCPUs (AMD EPYC).", "vibrations by B3LYP-D4 in C-PCM water, in PySCF, 7 runs (14 to 25 atoms): 143 to 1,476 s each on 16 vCPUs (AMD EPYC, Intel Xeon).", "a search for forms with more bound waters by a learned potential (OrbMol-v2, with a cheap continuum), with single points by B3LYP-D4 in C-PCM water in PySCF (17 atoms): 41 s on 8 vCPUs (AMD EPYC).", "a search of outer waters by a learned potential (OrbMol-v2, with a cheap continuum), 11 runs (50 to 61 atoms): 566 to 1,782 s each on 32 vCPUs (AMD EPYC, Intel Xeon).", "relaxation with outer waters by B3LYP-D4 in C-PCM water, in PySCF, 14 runs (50 to 53 atoms): 409 to 1,819 s each on 16 vCPUs (AMD EPYC, Intel Xeon).", "a search of outer waters by a learned potential (OrbMol-v2, with a cheap continuum), with a closed-shell stand-in for the centre, 5 runs (50 to 61 atoms): 758 to 2,630 s each on 32 vCPUs (AMD EPYC, Intel Xeon).", "def2-TZVPD single points in PySCF, in three functionals in SMD water, 4 runs (50 atoms): 920 to 1,145 s each on 16 vCPUs (AMD EPYC).", "vibrations with outer waters by B3LYP-D4 in C-PCM water, in PySCF, 14 runs (50 to 61 atoms): 1,331 to 3,520 s each on 32 vCPUs (AMD EPYC, Intel Xeon).", "a search by a learned potential (OrbMol-v2, with a cheap continuum), with single points by B3LYP-D4 in C-PCM water in PySCF, 2 runs (17 atoms): 236 to 262 s each on 16 vCPUs (AMD EPYC).", "def2-TZVPD single points in PySCF, in three functionals in SMD water, 7 runs (53 to 61 atoms): 711 to 1,621 s each on 32 vCPUs (AMD EPYC, Intel Xeon).", "a search by a learned potential (OrbMol-v2, with a cheap continuum), with single points and forces by B3LYP-D4 in C-PCM water in PySCF (31 atoms): 1,203 s on 16 vCPUs (Intel Xeon).", "relaxation of the likeliest forms by B3LYP-D4 in C-PCM water, in PySCF (28 atoms): 903 s on 16 vCPUs (AMD EPYC).", "def2-TZVPD single points in PySCF, in four functionals in SMD water, and in ωB97M-V also in C-PCM and a vacuum, 4 runs (22 to 25 atoms): 670 to 1,186 s each on 8 vCPUs (AMD EPYC).", "relaxation with outer waters by B3LYP-D4 in C-PCM water, in PySCF, 2 runs (61 atoms): 981 to 1,016 s each on 32 vCPUs (AMD EPYC)."]}